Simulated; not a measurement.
{"formula": "RbIO3", "space_group": "R3m", "property": "surface energy and band edges", "of": {"face": "(0 0 0 1)", "terminations": ["Rb, with 3 O at 0.37 Å beneath it as cut", "I, with 3 O at 0.86 Å beneath it as cut"]}, "method": {"name": "r²SCAN on a slab", "program": "dft"}, "notes": ["The cut breaks 16.9 Rb–O (3.09 to 3.40 Å) bonds per nm², for the two new faces together.", "The slab's two sides differ, so its energy and stress are their means, and any pair of numbers is in the order of the terminations.", "The slab is bare and stoichiometric. A learned potential (PET-OMat) chose its cut.", "The values leave out spin–orbit coupling.", "The remaining notes are on the crystal's structure and ground state.", "The gap in r²SCAN is typically 20 to 30% too narrow, by our tests.", "With spin–orbit coupling a gap in r²SCAN is usually too narrow, so it needn't be nearer the real one than the gap without."], "caution": "Some of these results are doubtful; see the notes after them.", "values": {"mean_surface_energy_J_per_m2": null, "ionisation_energy_eV": null, "electron_affinity_eV": null}, "structure": {"cell": {"a": 6.404, "c": 7.915}, "sites": [["Rb", "3a", 0, 0, 0], ["I", "3a", 0, 0, 0.4878], ["O", "9b", 0.1445, 0.8555, 0.3796]], "relaxed_in": "r²SCAN", "starting_structure": "a calculated one from the Materials Project", "slab": {"atoms": 40, "thickness_A": 21.1, "surface_cell": {"a": 6.4, "b": 6.4, "gamma": 120.0}}}, "ground_state": {"method": "r²SCAN", "program": "dft", "energy_above_hull_meV_per_atom": 0, "magnetic_order": "none"}, "notes_on_the_results": {"notes": ["Those differ slightly, which adds to the error of any difference between the runs, and can by itself fail a check.", "As cut, the slab has an electric field inside, from a polar cut or from charge that passes between its sides, and it wasn't relaxed. Another termination of this face needn't have one. Such a field tilts a slab's levels, and makes its energy depend on its thickness. So its figures are unreliable, and none is given as a value."], "on_the_method": {"known_error": "None applies, since it gives no value."}}, "run_times": {"this_property": ["The learned potential PET-OMat, first guess at the structure, which DFT may not use (5 atoms): 12 s on 4 vCPUs (Intel Xeon).", "The learned potential PET-OMat, screening and relaxations of candidate slabs, 5 runs (at most 128 atoms): from 49 s (1 face) to 4.2 min (12 faces) on 16 vCPUs, summing to 9.9 min.", "r²SCAN relaxation in a fixed cell, 2 runs (12 k-points, cell with vacuum): 19 s (25 atoms, 5 steps) and 25 s (35 atoms, 6 steps) on 16 vCPUs (AMD EPYC).", "r²SCAN single point, 11 runs: from 6 s (5 atoms, 150 k-points) to 70 s (5 atoms, 2,304 k-points) on 4 vCPUs (AMD EPYC), summing to 4.8 min.", "r²SCAN single point, 5 runs (cell with vacuum): from 23 s (45 atoms, 10 k-points) to 2.4 min (45 atoms, 72 k-points) on 16 vCPUs (AMD EPYC), summing to 4.3 min.", "r²SCAN single point with band energies (35 atoms, 20 k-points, bands at 29 k-points, cell with vacuum): 51 s on 16 vCPUs (AMD EPYC).", "r²SCAN single point with band energies, 2 runs (5 atoms, bands at 1 k-point): 5 s (54 k-points) and 5 s (108 k-points) on 4 vCPUs (AMD EPYC).", "HSE06 single point, 2 runs: 5 s (5 atoms, 54 k-points) and 32 s (25 atoms, 6 k-points, cell with vacuum) on 16 vCPUs (AMD EPYC).", "r²SCAN single point, 2 runs (30 atoms, cell with vacuum): 32 s (25 k-points) and 75 s (144 k-points) on 16 vCPUs (AMD EPYC).", "Together these used 5.2 vCPU-hours.", "These runs were for 5 cuts of its faces together."]}}